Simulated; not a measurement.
{"formula": "CsSnSe3", "space_group": "P-1", "property": "Mössbauer parameters", "of": {"nucleus": "119Sn"}, "method": {"name": "r²SCAN+rVV10", "program": "dft", "known_error": "In our tests its isomer shifts missed 27 measured ones by 0.12 mm/s on average, and its splittings were typically a quarter off, and too large for tin(II)."}, "notes": ["The parameters are for atoms at rest. Velocities are for the γ ray of 23.87 keV. The splitting has the sign of eQVzz, for the excited level's tabulated quadrupole moment Q of −132 mb (Stone, IAEA, INDC(NDS)-0833, 2021).", "The isomer shift is against CaSnO₃ or SnO₂, from the density at the nucleus by a straight line that is fitted to the measured shifts of 27 sites. How well it ranks similar crystals hasn't been tested.", "Spin–orbit coupling is left out, which can move the gradients at and beside Sn. In our tests it moved some heavy elements' by next to nothing, and Bi's in Bi₂Se₃ by over half.", "The remaining notes are on the crystal's structure and ground state.", "The gap in r²SCAN+rVV10 is typically 20 to 30% too narrow, by our tests."], "structure": {"cell": {"a": 7.13, "b": 7.112, "c": 8.08, "alpha": 93.55, "beta": 115.83, "gamma": 109.27}, "sites": [["Cs", "2i", 0.231, 0.1892, 0.3693], ["Sn", "2i", 0.2236, 0.5143, 0.9271], ["Se", "2i", 0.1851, 0.6228, 0.6148], ["Se", "2i", 0.228, 0.6986, 0.2115], ["Se", "2i", 0.3358, 0.2091, 0.9476]], "relaxed_in": "r²SCAN+rVV10", "starting_structure": "a calculated one from the Materials Project"}, "values": {"sites": {"Sn": {"isomer_shift_mm_per_s": 1.47, "quadrupole_splitting_mm_per_s": 0.53, "Vzz_1e21_V_per_m2": -6.05, "asymmetry": 0.62, "Vzz_axis": "at 34° to its shortest bond (to Se)"}}}, "ground_state": {"method": "r²SCAN+rVV10", "program": "dft", "energy_above_hull_meV_per_atom": 0, "magnetic_order": "none"}, "notes_on_the_results": {"notes": ["By Löwdin's projections, Sn's valence shell holds 1.24 s and 2.06 p electrons, of which the p orbital along the axis of Vzz holds 0.70 electrons, and the two across it 0.68 each on average. These counts move charge from anions to cations, so they compare only between sites with like neighbours, and to about 0.03 electron. In our tests an imbalance of under 0.2 electron followed the gradient poorly. In a few test crystals an s electron was worth about +3.6 mm/s of shift, and a p electron −0.4."]}, "run_times": {"this_property": ["r²SCAN+rVV10 single point with electric field gradients (10 atoms, 144 k-points): 14 s on 16 vCPUs (AMD EPYC).", "r²SCAN+rVV10 single point (10 atoms, 144 k-points): 20 s on 16 vCPUs (AMD EPYC).", "Together these used 9.1 vCPU-minutes."]}}